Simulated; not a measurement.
{"material": "amorphous Ge₃₆Te₃₅Se₂₉", "nominal_atomic_percent": {"Ge": 36.0, "Se": 29.0, "Te": 35.0}, "how_its_cells_were_made": "A learned potential (a NEP) cooled 6 melts of about 100 atoms (starting temperature 1200 K) at 0.7 K/ps, under 0.3 GPa, and another, PET-MAD, annealed them. VASP, in r²SCAN+rVV10 without spin, then relaxed each glass's atoms and volume at 0 K. The melts were cooled under a load, which was chosen to bring six trial glasses near their measured densities. So fast a quench leaves more disorder than a real glass has, and the composition may really crystallise or unmix.", "cell": "Number 1 of 6. One cell's values scatter about the glass's.", "atoms_in_the_cell": {"Ge": 36, "Se": 29, "Te": 35}, "structure": {"method": "A learned potential's quench, last relaxed in r²SCAN+rVV10 by our DFT code.", "cubic_cell_side_angstrom": 14.66, "positions_angstrom": {"Ge": [[3.37, 9.09, 7.01], [11.68, 6.95, 10.99], [6.02, 0.67, 5.95], [1.23, 6.64, 7.26], [0.36, 2.15, 8.11], [4.18, 5.41, 0.79], [5.78, 2.46, 13.61], [13.14, 6.48, 4.71], [7.48, 12.45, 7.83], [10.6, 0.68, 14.55], [6.22, 10.28, 14.17], [12.63, 0.04, 11.39], [7.18, 13.79, 11.9], [3.38, 2.04, 14.43], [11.96, 8.27, 3.54], [3.06, 2.46, 10.54], [10.8, 4.53, 6.7], [0.33, 10.25, 5.23], [13.07, 0.51, 7.79], [8.17, 6.83, 9.11], [13.66, 9.37, 11.87], [4.19, 13.41, 14.13], [1.31, 14.1, 12.3], [4.93, 10.77, 7.87], [14.14, 13.48, 4.06], [2.08, 7.25, 13.33], [10.59, 11.98, 5.15], [2.86, 12.61, 5.78], [13.92, 2.69, 4.55], [9.41, 9.68, 1.34], [7.01, 7.62, 11.89], [8.16, 13.01, 1.45], [12.3, 6.79, 0.09], [7.5, 5.57, 5.94], [8.23, 0.78, 2.5], [0.76, 6.19, 1.93]], "Se": [[6.15, 6.19, 10.21], [6.4, 11.28, 6.06], [7.95, 6.55, 13.82], [0.1, 11.64, 2.84], [7.93, 7.72, 6.94], [3.77, 6.8, 6.92], [6.41, 14.56, 8.16], [4.46, 11.4, 0.66], [0.01, 14.0, 10.32], [1.65, 1.9, 12.61], [8.91, 8.46, 10.68], [9.93, 2.24, 1.57], [0.69, 7.38, 4.83], [4.97, 2.78, 6.2], [11.8, 13.87, 4.34], [7.01, 8.94, 1.3], [14.22, 7.35, 10.78], [11.71, 8.6, 13.08], [3.46, 13.18, 11.86], [9.86, 7.66, 2.71], [14.54, 0.96, 3.01], [5.15, 8.98, 12.48], [2.48, 1.14, 8.71], [12.6, 6.05, 6.97], [3.29, 12.5, 8.09], [9.47, 4.89, 4.74], [6.28, 14.61, 14.11], [2.8, 14.65, 0.9], [0.51, 13.1, 6.2]], "Te": [[9.29, 0.83, 12.27], [2.27, 4.87, 10.03], [9.68, 4.64, 9.1], [10.09, 12.64, 7.65], [11.74, 2.07, 5.96], [10.77, 13.01, 0.86], [1.12, 9.3, 8.19], [6.68, 4.82, 2.05], [12.95, 4.52, 2.96], [5.92, 2.15, 2.33], [11.99, 9.83, 5.67], [11.78, 1.88, 9.73], [14.56, 12.73, 14.05], [1.24, 3.46, 5.99], [8.62, 11.31, 3.56], [4.15, 14.37, 4.36], [5.53, 6.07, 4.29], [12.54, 10.78, 9.99], [8.23, 11.47, 13.1], [3.1, 7.75, 1.25], [1.02, 10.28, 13.26], [10.98, 12.67, 11.29], [3.93, 5.19, 12.88], [13.75, 8.63, 1.66], [14.24, 3.76, 10.06], [14.65, 5.59, 14.01], [6.5, 11.1, 9.88], [11.55, 4.67, 12.61], [2.51, 3.59, 1.75], [8.47, 0.69, 5.12], [13.05, 1.21, 13.74], [6.78, 3.75, 7.7], [5.54, 2.07, 10.93], [8.79, 4.46, 12.56], [3.2, 10.25, 4.6]]}}, "density": {"method": "The volume that VASP's r²SCAN+rVV10 gave after the learned potential's quench.", "known_error": "It was about 4% under the measured density in 32 chalcogenide glasses and films.", "g_per_cm3": 4.94}, "thermal_conductivity": {"method": "Calculated by the harmonic theory of Allen and Feldman, in r²SCAN+rVV10 without spin, by our plane-wave PAW DFT code. That relaxed the cell's atoms again at its volume, to 0.003 eV/Å, and found its force constants by perturbation theory, at 300 eV and Γ. They were interpolated to 4×4×4 wavevectors, with the long-ranged forces of the Born charges. A mode's diffusivity sums its couplings to the others by the heat flux, and we gave that sum's delta function a Gaussian's standard deviation of 0.34 meV, which is four spacings of the lower half of the modes. The modes have Bose–Einstein statistics, and the structure is frozen at every temperature. Anharmonicity, the long free paths of sound waves, any electrons' heat and a film's interfaces are left out.", "known_error": "It usually reads low, and it failed its check on changes. For about 35 chalcogenide glasses and films at room temperature, it gave a median of about 0.75 of the measured value, and 0.6 to 1.15 for eight in ten. Most bulk selenides read about 0.7, as did Ge₂Sb₂Te₅, the best-measured film, while one laboratory's films and two Te-rich glasses mostly read high. It followed the changes among bulk Ge–Ga–Se glasses, but among like tellurides it did worse than assuming none. Other temperatures are unchecked, and many such glasses soften or crystallise below 600 K.", "at_300_k_w_per_m_k": 0.138, "along_x_y_and_z_at_300_k_w_per_m_k": [0.143, 0.147, 0.124], "by_temperature_w_per_m_k": {"100 K": 0.127, "150 K": 0.134, "200 K": 0.136, "250 K": 0.137, "300 K": 0.138, "400 K": 0.139, "500 K": 0.139, "600 K": 0.139}}, "dielectric_response": {"method": "Perturbation theory in r²SCAN+rVV10 by our DFT code, on one shifted k-point, with the ions' part from the harmonic modes at Γ. One soft mode can dominate that part in a cell.", "known_error": "These weren't checked against measurements, and defect levels in a quenched cell's gap can inflate them. In 99 chalcogenide cells the electronic constant was a median 6% above that of a method in VASP, and the static one 9%. In this cell, the program warned that the k-points may be too few for this response.", "electronic_dielectric_constant": 11.2, "static_dielectric_constant": 18.6, "mean_born_charges_e": {"Ge": 2.19, "Se": -1.62, "Te": -0.91}}, "run_times": ["r²SCAN+rVV10 relaxation, perturbation theory with a field and Allen–Feldman sums in our DFT code (100 atoms): 1,260 s on 16 vCPUs (AMD EPYC)."]}